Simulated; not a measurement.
{"series": "O at the asymmetric 22° boundary (10 -9 -1 7)/(5 -11 6 7) of Ru (hcp)", "what_changes": "the coverage", "about": "These values are gathered from the members' own records, and the series may have further members that aren't given here. A pair of members is compared in the methods that have both. The methods disagree on it if two put it in opposite orders, each by more than any stated margin, and it's otherwise too close to tell if one is within that margin. Signs are counted likewise. A percentage is null where the mean size is within the margin. Agreement between methods doesn't show that they're right.", "quantities": [{"quantity": "the added specific resistance at 300 K, in fΩ m²", "methods_and_checks": ["Plane-wave DFT, of one flat boundary in a small repeat, which r²SCAN relaxed from learned potentials' proposals. Clean, it has about 0.66 fΩ m² in r²SCAN. A resistance is from the Landauer transmission, and leaves out the perfect crystals' ballistic one. We found no usable measurement of what a known amount of an impurity adds to a boundary's resistance. On elemental metals' clean boundaries this method missed its lab check, as in earlier studies, since real polycrystals resisted up to several times as much. These energies haven't been compared with measurements."], "members": [{"member": "1.69 per nm²", "note": "The host has changed its form, which the added resistance includes. With the guests taken out again, r²SCAN relaxes it to 0.04 eV a repeat above the clean form, where it has 0.642 fΩ m² against the clean form's 0.662.", "r²SCAN": 0.061, "PBEsol": 0.057, "LAK": 0.066}, {"member": "3.37 per nm²", "note": "Fewer than two of the independent searches ended on a form that r²SCAN puts within 0.03 J/m² of this one, so a lower one may well exist.", "r²SCAN": 0.136, "PBEsol": 0.128, "LAK": 0.144}, {"member": "6.75 per nm²", "r²SCAN": 0.251, "PBEsol": 0.235, "LAK": 0.267}], "agreement": {"margin": 0.01, "all methods": {"on_each_member's_sign": {"agree": 3, "disagree": 0}, "on_each_pair's_order": {"agree": 3, "disagree": 0}}, "PBEsol against r²SCAN": {"on_each_member's_sign": {"agree": 3, "disagree": 0}, "on_each_pair's_order": {"agree": 3, "disagree": 0}, "mean_difference": -0.00933, "mean_absolute_difference_as_percent_of_the_mean_size": 6.3, "mean_absolute_difference_in_changes_between_members_as_percent_of_their_mean_size": 6.3}, "LAK against r²SCAN": {"on_each_member's_sign": {"agree": 3, "disagree": 0}, "on_each_pair's_order": {"agree": 3, "disagree": 0}, "mean_difference": 0.00967, "mean_absolute_difference_as_percent_of_the_mean_size": 6.5, "mean_absolute_difference_in_changes_between_members_as_percent_of_their_mean_size": 5.8}}}, {"quantity": "the segregation energy from the bulk, in eV for each guest, which favours the boundary if negative", "methods_and_checks": ["Plane-wave DFT, of one flat boundary in a small repeat, which r²SCAN relaxed from learned potentials' proposals. Clean, it has about 0.66 fΩ m² in r²SCAN. A resistance is from the Landauer transmission, and leaves out the perfect crystals' ballistic one. We found no usable measurement of what a known amount of an impurity adds to a boundary's resistance. On elemental metals' clean boundaries this method missed its lab check, as in earlier studies, since real polycrystals resisted up to several times as much. These energies haven't been compared with measurements."], "members": [{"member": "1.69 per nm²", "note": "The host has changed its form, which the added resistance includes. With the guests taken out again, r²SCAN relaxes it to 0.04 eV a repeat above the clean form, where it has 0.642 fΩ m² against the clean form's 0.662.", "r²SCAN": -2.54, "PBEsol": -2.59, "RPBE": -2.41}, {"member": "3.37 per nm²", "note": "Fewer than two of the independent searches ended on a form that r²SCAN puts within 0.03 J/m² of this one, so a lower one may well exist.", "r²SCAN": -2.49, "PBEsol": -2.55, "RPBE": -2.36}, {"member": "6.75 per nm²", "r²SCAN": -2.53, "PBEsol": -2.61, "RPBE": -2.4}], "agreement": {"margin": 0.1, "all methods": {"on_each_member's_sign": {"agree": 3, "disagree": 0}, "on_each_pair's_order": {"agree": 0, "disagree": 0, "too_close_to_tell": 3}}, "PBEsol against r²SCAN": {"on_each_member's_sign": {"agree": 3, "disagree": 0}, "on_each_pair's_order": {"agree": 0, "disagree": 0, "too_close_to_tell": 3}, "mean_difference": -0.0633, "mean_absolute_difference_as_percent_of_the_mean_size": 2.5, "mean_absolute_difference_in_changes_between_members_as_percent_of_their_mean_size": null}, "RPBE against r²SCAN": {"on_each_member's_sign": {"agree": 3, "disagree": 0}, "on_each_pair's_order": {"agree": 0, "disagree": 0, "too_close_to_tell": 3}, "mean_difference": 0.13, "mean_absolute_difference_as_percent_of_the_mean_size": 5.2, "mean_absolute_difference_in_changes_between_members_as_percent_of_their_mean_size": null}}}]}